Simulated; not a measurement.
{"formula": "Nb12Sn3As", "space_group": "Pmmm", "property": "relaxed structure and formation energy", "method": {"name": "r²SCAN", "program": "dft", "known_error": "On alloys and other crystals with few anions or none in our tests, it missed measured formation enthalpies by 0.05 eV per atom and volumes by 1.5% on average. Its competing phases and elements may have used any of our builds. Put on one zero, their energies agreed within 0.13 meV per atom in nine of ten, but about one magnetic run in fifty ended in another state."}, "notes": ["A learned potential took the relaxation's first steps, and DFT finished it. No distortion of lower symmetry was looked for, except any that an order of spins or orbitals brings, so the crystal may be unstable against one.", "The values with spin–orbit coupling rest on a further run, with no atom moved. All the others leave it out.", "The hull is built from a list of measured and predicted phases of these elements, in the same method. Most of those were relaxed by a learned potential and then loosely by DFT, which in a few left the potential's cell as it was.", "In our tests the cohesive energies of 22 transition metals missed by 0.4 eV per atom on average, and a compound carries its elements' errors in proportion.", "The states at the Fermi level are averaged over about 0.1 eV.", "A label such as Nb1 counts that element's sites, in the structure's order.", "Our list of phases has no other structure of this formula, so none was compared.", "r²SCAN puts grey tin, the reference for Sn, about 0.1 eV per atom too far below white tin, the metal (against the real difference in Mehl et al., arXiv:2010.07168). So a metal's formation energy can be about 0.1 eV too high for each Sn atom, as our fit to measured intermetallics also finds, with a wide scatter. That changes its energy above the hull only where elemental Sn is a competing phase."], "structure": {"cell": {"a": 5.262, "b": 5.244, "c": 10.556}, "sites": [["Nb", "2m", 0, 0.2474, 0], ["Nb", "2n", 0, 0.2556, 0.5], ["Nb", "2s", 0.5, 0, 0.1264], ["Nb", "2s", 0.5, 0, 0.3787], ["Nb", "4x", 0.2566, 0.5, 0.2579], ["Sn", "1f", 0.5, 0.5, 0], ["Sn", "2q", 0, 0, 0.2502], ["As", "1h", 0.5, 0.5, 0.5]], "relaxed_in": "r²SCAN", "before_relaxation": {"source": "a guess, made by putting other elements into a known structure and scaling its cell", "space_group": "Pmmm", "cell": {"a": 5.301, "b": 5.31, "c": 10.621}, "sites": [["Nb", "2m", 0, 0.2505, 0], ["Nb", "2n", 0, 0.2526, 0.5], ["Nb", "2s", 0.5, 0, 0.1234], ["Nb", "2s", 0.5, 0, 0.3766], ["Nb", "4x", 0.2519, 0.5, 0.251], ["Sn", "1f", 0.5, 0.5, 0], ["Sn", "2q", 0, 0, 0.25], ["As", "1h", 0.5, 0.5, 0.5]]}}, "values": {"formation_energy_eV_per_atom": -0.271, "energy_above_hull_meV_per_atom": 26, "cohesive_energy_eV_per_atom": 5.89, "band_gap_eV": 0.0, "states_at_fermi_level_per_eV_per_atom": 1.2, "unenhanced_sommerfeld_coefficient_mJ_per_K2_per_mol_of_atoms": 2.84, "density_g_per_cm3": 8.81, "volume_Å3_per_atom": 18.21, "magnetic_order": "none", "formation_energy_with_spin_orbit_eV_per_atom": -0.272, "band_gap_with_spin_orbit_eV": 0.0, "states_at_fermi_level_with_spin_orbit_per_eV_per_atom": 1.2, "dimensions_of_bonding": 3, "is_polar": false, "nearest_neighbours_Å": {"Nb–Nb": 2.56, "Nb–As": 2.86, "Nb–Sn": 2.94}, "neighbours": {"Nb1 and Nb3": "10 Nb (2 at 2.59 to 2.67 and 8 at 3.22 to 3.32 Å) and 4 Sn at 2.94 to 2.95 Å", "Nb2 and Nb4": "10 Nb (2 at 2.56 to 2.68 and 8 at 3.16 to 3.22 Å), 2 As at 2.92 to 2.93 Å and 2 Sn at 2.96 Å", "Nb5": "10 Nb (2 at 2.56 to 2.70 and 8 at 3.16 to 3.32 Å), 1 As at 2.86 Å and 3 Sn (2 at 2.95 and 1 at 3.01 Å)", "Sn1 and Sn2": "12 Nb at 2.94 to 3.01 Å [icosahedron]", "As": "12 Nb (4 at 2.86, 4 at 2.92 and 4 at 2.93 Å) [AsNb₁₂ icosahedron]"}, "lowest_mixture_of_other_formulas": [{"formula": "Nb3Sn", "space_group": "Pm-3n", "share_of_atoms": 0.75, "formation_energy_eV_per_atom": -0.226, "structure_is_from": "the Materials Project"}, {"formula": "Nb3As", "space_group": "P4_2/n", "share_of_atoms": 0.25, "formation_energy_eV_per_atom": -0.508, "structure_is_from": "the Materials Project"}], "energy_above_that_mixture_meV_per_atom": 26}, "notes_on_the_results": {"notes": ["The formation energy is relative to bcc Nb, grey Sn and black As (not its usual form).", "No lower state came from starting with parallel or opposed spins."]}, "run_times": {"relaxation_and_ground_state": ["The learned potential PET-MAD, first guess at the structure, which DFT may not use (16 atoms): 9 s on 4 vCPUs (AMD EPYC).", "r²SCAN single point, 2 runs (16 atoms): 17 s (144 k-points, light settings) and 49 s (36 k-points, spin-polarised) on 4 vCPUs (Intel Xeon).", "r²SCAN single point, 12 runs (16 atoms): from 10 s to 37 s (both of those: 144 k-points, spin-polarised, light settings) on 16 vCPUs, summing to 4.0 min.", "r²SCAN relaxation (16 atoms, 144 k-points, 6 steps): 20 s on 16 vCPUs (Intel Xeon).", "r²SCAN single point with band energies (16 atoms, 168 k-points, bands at 162 k-points): 14 s on 16 vCPUs (Intel Xeon).", "r²SCAN single point with density of states (16 atoms, 64 k-points, 512-point k-mesh for the density of states): 22 s on 16 vCPUs (Intel Xeon).", "r²SCAN+SOC single point with density of states (16 atoms, 64 k-points, 512-point k-mesh for the density of states): 27 s on 16 vCPUs (AMD EPYC).", "Together these used 92 vCPU-minutes."]}}